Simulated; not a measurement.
{"formula": "AgMgF3", "space_group": "R-3c", "property": "Seebeck coefficient against doping and temperature", "of": {"carriers": "electrons"}, "method": {"name": "Boltzmann equation at a constant relaxation time, on HSE06's bands with spin–orbit coupling, as our own script fitted them to its levels and r²SCAN's", "program": "The DFT code and BoltzTraP2 26.3.1", "known_error": "In our only tests with gaps over 1 eV in r²SCAN, on three oxides and TiCoSb, whose gaps reach 2.2 eV, it fell short of all 14 measured coefficients, typically by a third."}, "notes": ["BoltzTraP2 interpolated the bands from 108 k-points that symmetry leaves distinct, and misses further points near the edges by about 2 meV.", "Each mass is that of one parabolic band with as many electrons and the same conductivity or Seebeck coefficient.", "The values without an axis are for grains of all orientations side by side.", "While one sign of carrier conducts, the coefficient depends on how the relaxation time changes with energy, and not on its length. The second set of values has scattering in proportion to the density of states, which in doped crystals missed measurements by more, nearly always falling short, and sometimes had the wrong sign.", "The highest power factor is sought among the dopings of 10¹⁷ to 10²¹ per cm³ that give the coefficient the carriers' own sign, and leave the Fermi level within 0.5 eV of the gap.", "Doping only moves the Fermi level in the static crystal's bands, which is crude at 10²¹ per cm³. Phonon drag and polarons are left out, and whether the crystal can be so doped or so heated isn't calculated.", "The remaining notes are on the crystal's structure and ground state.", "r²SCAN puts Cu's and Ag's filled d levels too high, so such a compound's gap is typically 1 to 2 eV too narrow, and can close."], "caution": "Some of these results are doubtful; see the notes after them.", "structure": {"cell": {"a": 5.527, "c": 13.507}, "sites": [["Ag", "6a", 0, 0, 0.25], ["Mg", "6b", 0, 0, 0], ["F", "18e", 0.4398, 0, 0.25]], "relaxed_in": "r²SCAN", "starting_structure": "a calculated one from the Materials Project"}, "values": {"net_doping_per_cm3": [1e+18, 1e+19, 1e+20, 1e+21], "seebeck_coefficient_microvolt_per_K": {"300 K": [-403, -212, -67, null], "600 K": [-492, -296, -123, null], "900 K": [-545, -348, -165, null]}, "seebeck_coefficient_with_scattering_by_density_of_states_microvolt_per_K": {"300 K": [-354, -170, -45, null], "600 K": [-445, -252, -88, null], "900 K": [-498, -302, -125, null]}, "seebeck_coefficient_by_axis_microvolt_per_K": {"a": {"300 K": [-403, -212, -67, null], "600 K": [-492, -296, -122, null], "900 K": [-545, -348, -165, null]}, "c": {"300 K": [-403, -212, -67, null], "600 K": [-492, -297, -123, null], "900 K": [-546, -349, -165, null]}}, "conductivity_over_relaxation_time_1e18_per_ohm_m_s": {"300 K": [0.057, 0.56, 5.5, null], "600 K": [0.056, 0.56, 5.5, null], "900 K": [0.055, 0.55, 5.4, null]}, "conductivity_over_relaxation_time_by_axis_1e18_per_ohm_m_s": {"a": {"300 K": [0.058, 0.57, 5.6, null], "600 K": [0.057, 0.57, 5.5, null], "900 K": [0.056, 0.56, 5.5, null]}, "c": {"300 K": [0.055, 0.54, 5.3, null], "600 K": [0.054, 0.54, 5.3, null], "900 K": [0.053, 0.53, 5.2, null]}}, "fermi_level_above_the_conduction_band_bottom_eV": {"300 K": [-0.06, 0.01, 0.15, null], "600 K": [-0.17, -0.04, 0.14, null], "900 K": [-0.3, -0.11, 0.12, null]}, "conductivity_mass_in_electron_masses": {"300 K": [0.5, 0.5, 0.51, null], "600 K": [0.51, 0.51, 0.52, null], "900 K": [0.51, 0.51, 0.52, null]}, "seebeck_mass_in_electron_masses": {"300 K": [0.49, 0.49, 0.5, null], "600 K": [0.49, 0.5, 0.5, null], "900 K": [0.5, 0.5, 0.5, null]}, "highest_power_factor_over_relaxation_time_1e10_W_per_m_K2_s": {"300 K": 2.9, "600 K": 8.2, "900 K": 15}, "doping_at_that_power_factor_per_cm3": {"300 K": 3e+19, "600 K": 9e+19, "900 K": 2e+20}, "seebeck_coefficient_at_that_power_factor_microvolt_per_K": {"300 K": -131, "600 K": -130, "900 K": -131}, "gap_of_these_bands_eV": 4.14}, "ground_state": {"method": "r²SCAN", "program": "dft", "energy_above_hull_meV_per_atom": 0, "magnetic_order": "none"}, "notes_on_the_results": {"notes": ["The bands are r²SCAN's, corrected by a fit to HSE06's own levels at 51 k-points. Near the edges the fit misses a point that is left out of it by about 1 meV, on average.", "The bands have a gap of 4.14 eV, against a gap of 2.63 eV in r²SCAN with spin–orbit coupling.", "Within 0.3 eV of their bottom, the conduction bands have minima at Γ (one valley).", "A null Seebeck coefficient at one doping is where the Fermi level would lie over 0.5 eV beyond the gap, which wasn't calculated.", "The remaining notes are on the crystal's structure and ground state.", "Learned potentials relaxed some other structures of this formula and put them higher, and DFT didn't calculate them, so one may still be lower."]}, "run_times": {"this_property": ["r²SCAN+SOC single point with band energies, 3 runs (10 atoms, 4×4×4 k-mesh): from 6 s (bands at 22 k-points) to 10 s (bands at 44 k-points) on 16 vCPUs (AMD EPYC), summing to 25 s.", "r²SCAN+SOC single point with band energies, 2 runs (10 atoms, 4×4×4 k-mesh): 11 s (bands at 6 k-points) and 16 s (bands at 20 k-points) on 4 vCPUs (AMD EPYC).", "Gaussian-process model of a hybrid's correction to the bands, 3 runs: 1 to 2 s each on 4 vCPUs (Intel Xeon), summing to 5 s.", "HSE06+SOC single point with band energies, 2 runs (10 atoms, 3×3×3 k-mesh, light settings): 52 s (bands at 20 k-points) and 54 s (bands at 25 k-points) on 16 vCPUs (AMD EPYC).", "BoltzTraP2, band interpolation and Boltzmann transport (10 atoms, 11 bands, 108 irreducible k-points): 10 s on 4 vCPUs (Intel Xeon).", "BoltzTraP2, band interpolation and search for valleys (10 atoms, 11 bands, 108 irreducible k-points): 3 s on 4 vCPUs (Intel Xeon).", "Together these used 38 vCPU-minutes."]}}